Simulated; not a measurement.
{"formula": "NbCoIrGa", "space_group": "I-4m2", "property": "orbital make-up of the electronic states", "method": {"name": "r²SCAN, with Löwdin's projections of the states", "program": "our DFT code", "known_error": "In our tests on 61 crystals, our DFT code and VASP agreed within 0.05 eV on a centre and 1 point on a share nine times in ten, but another choice of orbitals often changes a share by 10 to 60% of itself, and typically moves a centre by 0.1 eV, or by 0.3 for an early metal's d and 0.7 for a metal's p."}, "notes": ["Our DFT code projects the states on free atoms' orbitals, made orthogonal by Löwdin's method, and our own script averages over energy, so counts and shares are approximate.", "A shell's centre is the mean energy of the middle 80% of its filled states, over all its element's atoms, and its marks are the means around their 10% and 90% points. Its count includes its share of the bonds, so a formally empty shell has one too.", "Energies are from the Fermi level, and states are counted down to −12 eV, or −17 for Nb 4d, Ga 4s and Ga 4p. A shell may have gaps between its marks, so its centre is a mean and needn't be a level. Weight in a distant band can pull a mark far out, and the centre too.", "Densities of states are of both spins, and are converged to about 5%, except beside narrow peaks and in dips. Those at the Fermi level are averaged over about 0.1 eV, so beside a steep edge they take in its tail.", "The rest of the states lies in shells that aren't named, such as most elements' outer s, or in no orbital, as between the atoms. Most metals' empty p shells aren't projected on, so their neighbours' counts and shares take in part of that weight.", "These states are calculated without spin–orbit coupling, which would split Ir 5d.", "The remaining notes are on the crystal's structure and ground state.", "r²SCAN puts the magnetic metals Cr, Fe and Co too low in energy beside many of their compounds, so one that has been made can seem unstable, most of all where that element is among its competing phases."], "structure": {"cell": {"a": 3.934, "c": 7.225}, "sites": [["Nb", "2a", 0, 0, 0], ["Co", "2c", 0, 0.5, 0.25], ["Ir", "2d", 0, 0.5, 0.75], ["Ga", "2b", 0, 0, 0.5]], "relaxed_in": "r²SCAN", "starting_structure": "a calculated one from the Alexandria database"}, "values": {"filled_shells": {"Nb 4d": {"electrons_per_atom": 4.2, "centre_eV": -3.65, "lower_mark_eV": -6.6, "upper_mark_eV": -1.3}, "Co 3d": {"electrons_per_atom": 7.9, "centre_eV": -1.87, "lower_mark_eV": -3.9, "upper_mark_eV": -0.9}, "Ir 5d": {"electrons_per_atom": 7.9, "centre_eV": -3.83, "lower_mark_eV": -5.7, "upper_mark_eV": -1.5}, "Ga 4s": {"electrons_per_atom": 1.1, "centre_eV": -8.16, "lower_mark_eV": -9.7, "upper_mark_eV": -3.2}, "Ga 4p": {"electrons_per_atom": 2.4, "centre_eV": -4.27, "lower_mark_eV": -6.8, "upper_mark_eV": -1.4}}, "states_at_the_fermi_level_per_eV_per_atom": 0.24, "mean_states_per_eV_per_atom_in_ranges_from_the_fermi_level": {"−1.5 to 0 eV": 0.76, "−0.3 to 0 eV": 0.22, "0 to 0.3 eV": 0.69, "0 to 1.5 eV": 0.84}, "shares_at_the_fermi_level_percent": {"Co 3d": 42, "Nb 4d": 32, "Ir 5d": 12, "Ga 4p": 9, "the rest": 4}, "states_at_the_fermi_level_per_eV_per_atom_of_its_element": {"Nb 4d": 0.31, "Co 3d": 0.42, "Ir 5d": 0.12, "Ga 4s": 0.004, "Ga 4p": 0.084}}, "ground_state": {"method": "r²SCAN", "program": "our DFT code", "energy_above_hull_meV_per_atom": 80, "magnetic_order": "none"}, "notes_on_the_results": {"notes": ["Within 1.5 eV of the Fermi level the density of states, per eV and atom and averaged over about 0.1 eV, is highest (2.08) at the lower end of that range. Within 1.5 eV of the Fermi level it is lowest (0.21) at −0.10 eV."]}, "run_times": {"this_property": ["Our DFT code, r²SCAN single point with density of states (4 atoms, 10×10×10 k-mesh, 19×19×19 k-mesh for the density of states): 53 s on 4 vCPUs (AMD EPYC)."]}}